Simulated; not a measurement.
{"formula": "CaLa2B10O19", "space_group": "C2", "property": "barrier to an ion's migration", "of": {"ion": "Ca", "charge": 2, "mechanism": "vacancy", "path": "the easiest"}, "method": {"name": "r²SCAN in a supercell, on paths from nudged elastic bands in the learned potential PET-MAD", "program": "The DFT code, with UPET 0.3.1 and ASE 3.30 for the paths", "known_error": "For doubly charged ions in crystals without moments we have compared only four barriers with measurements, which plain r²SCAN missed by 0.1 to 0.3 eV, three of them too low; the highest of those barriers is about 2.7 eV."}, "notes": ["The barrier is the least energy, above the lowest form of one isolated vacancy, at which the hops that were found join into an endless path. The energy to make the vacancy, its binding to other defects, and zero-point motion are left out.", "The supercell has 96 atoms and repeats every 9.1 Å, with the crystal's lattice held. The vacancy is made by removing Ca²⁺, against a uniform background charge, so no polaron goes with it.", "The potential's own figures come from structures that the learned potential PET-MAD relaxed and DFT didn't. The potential was trained on r²SCAN, and has no notion of charge.", "The search follows a limited number of forms and hops, and can miss a lower path.", "Fixed settings of the search for hops, unless a run says otherwise: BFGS relaxes the defect's forms to 0.015 eV/Å or for 150 steps, whichever comes first. Each hop is first relaxed halfway along, in up to 5 of the roomiest ways past the atoms in between. Only hops that may bear on a barrier, and a few more, get a band, by one of those ways. Another way gets one only if its middle lies below that band's top, so a lower way can be missed. A band starts with 5 to 9 images between its ends, and has springs of 1 eV/Å² and the improved tangent. FIRE moves it to 0.3 eV/Å or for 25 steps, and then, with its top image climbing and looser limits for the others, to 0.04 eV/Å or for 80 steps. A band that passes a resting place is split there. A top image that hasn't settled is then moved on its own, by BFGS. A hop is given up if its ends relax to other places, if over 0.12 eV/Å is left on its top image, or if an atom jumps over 2.2 Å between images. In a larger cell BFGS relaxes each form and saddle to 0.01 eV/Å or for 110 steps, with a saddle kept from moving along its unstable mode, or along its band if none is found. It counts as lost there if its fastest atom's distance to one of its 4 nearest neighbours changes by over 0.3 Å. Any band still running 120 minutes into the search is stopped, and so is any relaxation at 180 minutes.", "Fixed settings of the denser bands in PET-MAD: up to 12 hops that still have no saddle, and may decide the easiest path or the barrier that was asked for, get such bands from two starts, and keep the lower. Those have 7 to 35 images between their ends, whatever number the run has set, and springs of 5 eV/Å². FIRE moves them whole for up to 250 steps, and only then do their top images climb, by BFGS. They are given up 220 minutes into the search, and in this potential the search's other two limits on time are 180 minutes longer than usual.", "Fixed settings of DFT's correction of a hop: it takes up to 10 quasi-Newton steps, which start from the potential's force constants and move no atom over 0.2 Å. They end once the next is predicted to change the energy by under 0.02 eV, or 0.06 after the last that is allowed, and that change is added. A saddle whose first forces reach 0.15 eV/Å (rms) is also tested by a step off it, if any step is left.", "The remaining notes are on the crystal's structure and ground state.", "The gap in r²SCAN is typically 20 to 30% too narrow, by our tests."], "caution": "Some of these results are doubtful; see the notes after them.", "structure": {"cell": {"a": 11.046, "b": 6.572, "c": 9.118, "beta": 91.44}, "sites": [["Ca", "2a", 0, -0.0035, 0], ["La", "4c", 0.1625, 0.184, 0.6417], ["B", "4c", 0.0384, 0.5083, 0.3383], ["B", "4c", 0.0663, 0.877, 0.3735], ["B", "4c", 0.1151, 0.7452, 0.7706], ["B", "4c", 0.1726, 0.1973, 0.2916], ["B", "4c", 0.2325, 0.2059, 0.0285], ["O", "2b", 0, 0.9503, 0.5], ["O", "4c", 0.0164, 0.8937, 0.7539], ["O", "4c", 0.0708, 0.3088, 0.366], ["O", "4c", 0.0728, 0.5389, 0.7231], ["O", "4c", 0.1104, 0.6629, 0.3872], ["O", "4c", 0.1451, 0.1838, 0.1354], ["O", "4c", 0.1488, 0.7398, 0.9273], ["O", "4c", 0.1772, 0.997, 0.363], ["O", "4c", 0.1943, 0.1853, 0.8886], ["O", "4c", 0.2164, 0.8092, 0.6809]], "relaxed_in": "r²SCAN", "starting_structure": "a measured one from the Crystallography Open Database"}, "values": {"barrier_eV": 3.3, "path_crosses_the_crystal": "along b", "hops_calculated_in_DFT": [{"between": "two Ca sites", "length_Å": 6.57, "direction": "along b", "saddle_above_the_lowest_form_eV": 3.3}], "neighbours_of_the_moving_ion": {"at_the_limiting_saddle": "3 O at 2.09 to 2.27 Å and 3 B at 2.53 to 2.94 Å", "nearest_other_atom_there": "O at 2.67 Å", "nearest_O_there_had_they_not_moved": "1.78 to 2.24 Å", "nearest_O_when_it_is_on_its_lattice_site": "8 at 2.35 to 2.70 Å"}, "by_the_learned_potential_alone": {"barrier_without_size_correction_eV": 3.08, "energies_along_the_limiting_hop_without_size_correction_eV": [0.0, 0.39, 1.97, 3.08, 2.51, 1.67, 1.45, 2.04, 1.47, 0.34, 0.0], "limiting_hop_bows_by_Å": 0.6}}, "ground_state": {"method": "r²SCAN", "program": "dft", "energy_above_hull_meV_per_atom": 0, "magnetic_order": "none"}, "notes_on_the_results": {"notes": ["The search tries no hop longer than 6.6 Å, and the 3.30 eV hop is nearly that long, so it may have missed a lower path.", "The barrier isn't corrected for the strain between the defect and its periodic copies, which is often worth 0.1 eV. The potential's correction, from a cell of 288 atoms (14.4 Å), wasn't applied, since not every form and saddle could be followed into that cell. By a sum over point charges, the charge's interaction with its copies makes the barrier too high by about 2.0 eV divided by the static permittivity, which wasn't calculated.", "In the potential, and before any correction for the cell's size, the limiting hop has a resting place on the way, 1.63 eV below the saddle.", "On the potential's vacancy and saddle, r²SCAN found forces of 0.11 eV/Å (rms). Relaxing them in r²SCAN moved atoms by up to 0.08 Å. That took 1 step for the vacancy and 1 step for the saddle.", "Of 2 candidate hops, the potential has a finished band for each. With no correction for the cell's size, it has the limiting hop's top at 3.08 eV. The lowest hop that this calculation left to the potential is one of 6.43 Å along ⟨110⟩, with its top at 4.85 eV by a path that bows 2.3 Å.", "By the potential alone, on structures that it relaxed and with its size corrections, joining hops into one network in the ab plane takes 1.7 eV more than its own easiest path. That path's saddle has no such correction, and can be 0.2 eV off, or more if it was lost in the larger cell by sliding towards a lower way. The search tries no hop longer than 6.6 Å, and that network's highest hop is nearly that long, so it may have missed a lower path. As the potential relaxes it, the path of that network's highest hop bows 2.3 Å, so there may be other ways between its ends, which weren't followed.", "No barrier is given for all three directions, since Ca's sites don't join up in all three directions by hops of up to 6.6 Å, the longest that the search follows in so small a supercell.", "The potential's own barrier is rough, as any over 3 eV is, since a potential learns few cells that are so squeezed.", "In the supercell the potential has 3.08 eV for the saddle that limits its own easiest path, and on the same structures, with no atom moved, a second potential, PET-OMat, has 3.20 eV."]}, "run_times": {"this_property": ["The learned potential PET-MAD, relaxations and nudged elastic bands for a vacancy's hops, then single points of the smaller cell in PET-OMat (95 atoms, at least 2 paths, minima and saddles relaxed again with 287 atoms): 38 min on 16 vCPUs (AMD EPYC).", "The learned potential PET-MAD, finite-difference Hessian to precondition DFT's steps, 2 runs (95 atoms): 2.2 to 2.3 min each on 4 vCPUs (AMD EPYC).", "r²SCAN single point, 4 runs (95 atoms, 1 k-point, charged cell): 19 to 22 s each on 4 vCPUs (AMD EPYC), summing to 82 s.", "Together these used 10 vCPU-hours."]}}